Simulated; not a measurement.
{"formula": "CrUS3", "space_group": "Pnma", "property": "Bader charges", "method": {"name": "r²SCAN, with Bader's analysis of the density", "program": "our DFT code", "known_error": "In our tests on over 100 crystals, our DFT code's and VASP's mean charges of an element differed by 0.01 e in the median, and by about 0.3 e at most, in perchlorates, where our DFT code's match a calculation with all the electrons."}, "notes": ["A Bader charge is not an oxidation state: in a salt it's usually smaller, and in an alloy it also counts how the atoms share the space.", "Our own script averages the atoms' charges, and gives any maximum of the density on a bond between two like atoms of a non-metal or metalloid to those atoms.", "Electrons between the atoms, as in an electride, count as an atom's unless the density has a maximum there.", "The values leave out spin–orbit coupling.", "The remaining notes are on the crystal's structure and ground state.", "A partly filled 5f shell has several states in r²SCAN, and a calculation can end in one that is up to 0.1 eV per atom above the lowest, with another gap and another ranking of the magnetic orders.", "The ground state's moments on uranium are the spins alone, without the orbital moments that spin–orbit coupling brings. The real moments on uranium, and their order, may be quite different, or they may vanish.", "r²SCAN puts the filled 5f levels of uranium too high and the empty ones too low, which can close a gap, and then makes its magnetic order unreliable.", "Without a U, r²SCAN can turn an insulating sulfide or selenide with moments into a metal, as r²SCAN did GaV₄S₈ in our tests, though most such metals had no gap in HSE06 either.", "r²SCAN can give a metal moments that are too large, or that the real one lacks, and can choose the wrong order."], "values": {"mean_charges_e": {"Cr": 1.29, "U": 2.08, "S": -1.12}, "mean_basin_volumes_Å3": {"Cr": 10.3, "U": 19.3, "S": 23.1}}, "structure": {"cell": {"a": 7.094, "b": 8.977, "c": 6.215}, "sites": [["Cr", "4a", 0, 0, 0], ["U", "4c", 0.1134, 0.25, 0.4524], ["S", "4c", 0.464, 0.25, 0.6328], ["S", "8d", 0.1816, 0.5569, 0.6716]], "relaxed_in": "r²SCAN", "starting_structure": "a measured one from the Crystallography Open Database"}, "ground_state": {"method": "r²SCAN", "program": "our DFT code", "energy_above_hull_meV_per_atom": 0, "magnetic_order": "ferromagnetic"}, "run_times": {"this_property": ["Our DFT code, r²SCAN single point with Bader charges (20 atoms, 240 k-points, spin-polarised): 2.7 min on 16 vCPUs (AMD EPYC)."]}}